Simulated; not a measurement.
{"fragment": "SiCl", "formula": "SiCl", "covered_by": "F*, 14 in the cell, or 14.4 a nm²", "face": "CsCl-type RuSi(110)", "about": "Part of a network of reactions for the thermal atomic layer deposition of RuSi on itself. The slab was cut from the crystal at rev-vdW-DF2's lattice (a = 2.931 Å), and is 6.3 Å thick, with its lowest 50% of atoms held and Ru and Si outermost. In rev-vdW-DF2 it had the lowest surface energy of 8 endings of 5 low-index faces that aren't polar, each in its smallest cell, at chemical potentials midway between those of the film's equilibria with its two neighbouring solids. In rev-vdW-DF2's tests of this slab with Cl, CO and an adatom, a finer k-mesh than the energies' moved an energy of adsorption by up to 0.03 eV (1.5%), a wider cell (where the site was the same) by 0.02 eV (1.1%), and more held layers by 0.04 eV (2.2%), where the percentages are of those energies' mean size. The film is taken to be this form of the crystal, though it may grow in another, or be amorphous.", "method": "Plane-wave PAW DFT in our DFT code. rev-vdW-DF2 made the structures and vibrations, from starts that learned potentials proposed, and r²SCAN+rVV10, optB88-vdW and RPBE are single points on those structures. optB88-vdW is close kin to rev-vdW-DF2, so their agreement shows little. RPBE has no dispersion, so it binds large fragments too weakly, to the slab and to each other. A star marks what is adsorbed. Energies are electronic, with no zero-point energy unless they say so. PET-MAD ran with D3 dispersion. The slab is Ru32Si32, with its lowest 32 atoms held, in a cell of 0.97 nm² by 22.5 Å, with a dipole correction. Its k-mesh is 2×2 shifted for structures and 3×3 for energies, which are extrapolated from a Gaussian smearing of 0.2 eV. Each energy had a search for lower electronic states. rev-vdW-DF2's also tested for a magnet, and the other methods have spin only where it found one. In a bond or a structure the slab's atoms are marked (s) and the layer's (l), and z is from the slab's highest atom under the layer alone. Atoms count as bonded within 1.22 times the sum of their covalent radii plus 0.1 Å, and hollows of different stacking aren't told apart. Wavenumbers are with the slab held still, so by the reduced mass the stretch of a bond to one of its atoms is too low, by up to about half where that atom is much the lighter. The layer is held still too, so the stretch of a heavy atom's bond to one of its light atoms can be several times too low. The layer's copies are spectators, and whatever the equation names is added to them. Every structure has that same count, which stay whole on the slab but are arranged anew, and its energy is taken against the layer alone, as its own search arranged it, which needn't be the lowest way. What is added can squeeze the spectators into the rest of a small cell, which can cost more than on a wide face at this coverage. Only a metal atom that is added, bare or in a complex, may bond to spectators, and not if one of its ligands is their like. Any other bond to one counts as another species, and so as another step. Whether such a layer would form, or last at a process's temperature, isn't tested here.", "the_layer_alone_in_rev-vdW-DF2": {"copies_by_their_bonds": {"F to 1 Si": 8, "F to 1 Ru and 1 Si": 6}, "it_rebuilds_the_face": "It moves atoms of the slab by up to about 1.8 Å."}, "known_errors": ["Against 9 binding energies of H, O and small molecules on Ru, Rh and Ir, derived from measurements, the mean absolute error was 0.33 eV (29% of the mean size) in rev-vdW-DF2, 0.49 (43%) in r²SCAN+rVV10, 0.33 (29%) in optB88-vdW and 0.29 (25%) in RPBE. In rev-vdW-DF2, all of them were too strong. RPBE's error is mostly that of NH₃ and two alkanes, which it binds too weakly or not at all. In rev-vdW-DF2, 7 differences between them of over 0.2 eV (0.61 on average) were 25% off, and 100% had the right sign. So rev-vdW-DF2 missed our pass mark (0.2 eV and 25%, with differences under 50% off and 85% right in sign). Trends between faces are barely tested. No measured case had a halogen, a precursor or a large ligand, or was on Mo or a compound.", "That check is of clean faces. Among spectators only two values were checked, water's binding among O on Ru and CO's barrier to burning among O on Rh (with 0.44 of a layer, against the measured 0.5), and the mean absolute error was 0.18 eV (20% of the mean size) in rev-vdW-DF2, 0.33 (37%) in r²SCAN+rVV10, 0.18 (21%) in optB88-vdW and 0.27 (30%) in RPBE. These are too few for a pass.", "A lower arrangement may exist. A fragment that is no step's reactant has seldom had such a start.", "Of 161 random states and tops on covered faces, a search twice as long from another seed found one lower by over 0.1 eV for 29 (18%), by 1.12 eV at most, and only a higher one for 25. It found one for 1 of the 2 that had none.", "In 14 random cases with no spin in the narrower cells, VASP's r²SCAN+rVV10 gave the saddles' heights over their two ends within 0.008 eV of this program's on average (1.0% of their mean size), and 0.04 eV at worst."], "search": "The learned potential PET-MAD relaxed 128 starts, and then 64 changes to the lowest. Some were set aside, as a spectator rose out of contact with the slab (93 starts); one of the slab's atoms left its site (21 starts); it bonded to a spectator (11 starts). Another learned potential relaxed the lowest again. DFT relaxed 4 of the proposed structures.", "reaction": "SiH4(g) + HCl(g) → SiCl* + 2.5 H2(g)", "its_energy_eV": {"covered": {"rev-vdW-DF2": -1.32, "r²SCAN+rVV10": -1.44, "optB88-vdW": -1.35, "RPBE": -0.38, "range": "1.06 eV, 94% of their mean size (0.12 eV without RPBE)", "signs": "agree"}, "clean": {"rev-vdW-DF2": -1.56, "r²SCAN+rVV10": -1.58, "optB88-vdW": -1.45, "RPBE": -1.06}}, "rise_from_the_clean_face_eV": {"rev-vdW-DF2": 0.24, "r²SCAN+rVV10": 0.13, "optB88-vdW": 0.1, "RPBE": 0.68, "range": "0.58 eV, 202% of their mean size (0.14 eV without RPBE)", "signs": "agree"}, "in_rev-vdW-DF2": {"bonded": "Si to 2 Ru and 2 Si", "bonded_on_the_clean_face": "Si to 2 Ru and 2 Si", "bonds_to_the_slab_Å": {"Si1–Ru(s)": [2.36, 2.38], "Si1–Si(s)": [2.41, 2.78]}, "own_bonds_Å": {"Si1–Cl2": 2.04}, "bader_charge_e": 0.54, "bader_charges_e": {"Si1": 1.18, "Cl2": -0.64}, "work_function_eV": {"the_layer_alone": 7.09, "with_it": 6.91}, "wavenumbers_cm-1": "118 139 185 285 325 565", "to_the_nearest_spectators_Å": ["Si1–F(l) 2.92", "Cl2–F(l) 2.93", "Si1–F(l) 3.00"], "structure_Å": "Si1 0.00 0.00 -0.18; Cl2 -0.05 0.07 1.86; Si(s) 1.84 -1.52 -0.50; Si(s) -0.65 -2.64 -0.80; Ru(s) 0.02 1.78 -1.73; Ru(s) -1.76 -0.65 -1.64; F(l) 2.53 1.31 0.45; F(l) -0.73 2.90 1.55; F(l) -0.67 -2.75 0.83"}, "doubts": ["Some of these results are doubtful; see the notes after them."], "notes_on_the_results": {"doubts": ["SiCl*, with the layer, moves an atom of the slab by about 2.3 Å, so it doesn't simply lie on the face as that was cut.", "In rev-vdW-DF2 2 of 4 starts of SiCl* didn't stay as they were. The lowest of those moved an atom of the surface by 2.5 Å, 0.25 eV below the given state, which may be short-lived.", "The layer itself may not last. In rev-vdW-DF2 a structure of it in which one of the slab's atoms left its site lay 0.85 eV lower, and was set aside."]}, "run_times": ["a search for a fragment's layers with the learned potential PET-MAD (84 atoms): 1,757 s on 16 vCPUs (AMD EPYC).", "anneals by molecular dynamics, and relaxations with a learned potential, and not DFT (78 atoms): 114 s on one shared H100.", "relaxations with a learned potential, and not DFT, 2 runs (78 to 80 atoms): 2 s each on one shared H100.", "rev-vdW-DF2 relaxation of a slab in our DFT code, 9 runs (78 to 80 atoms): 73 to 200 s each on 16 vCPUs (AMD EPYC, Intel Xeon).", "rev-vdW-DF2 single point on a slab in our DFT code, with a search for lower electronic states, 5 runs (78 to 80 atoms): 13 to 264 s each on 16 vCPUs (AMD EPYC, Intel Xeon).", "a search for a fragment's poses with the learned potential PET-MAD (66 atoms): 110 s on 16 vCPUs (AMD EPYC).", "a search for a fragment's poses among spectators with the learned potential PET-MAD (80 atoms): 847 s on 16 vCPUs (AMD EPYC).", "r²SCAN+rVV10 single point on a slab in our DFT code, with a search for lower electronic states, 3 runs (78 to 80 atoms): 74 to 143 s each on 16 vCPUs (AMD EPYC).", "optB88-vdW single point on a slab in our DFT code, with a search for lower electronic states, 3 runs (78 to 80 atoms): 35 to 43 s each on 16 vCPUs (AMD EPYC).", "RPBE single point on a slab in our DFT code, with a search for lower electronic states, 3 runs (78 to 80 atoms): 21 to 54 s each on 16 vCPUs (AMD EPYC, Intel Xeon).", "rev-vdW-DF2 force constants of an adsorbate by finite differences in our DFT code (80 atoms): 189 s on 16 vCPUs (Intel Xeon)."]}